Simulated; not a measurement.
{"formula": "NaLaMgWO6", "space_group": "C2/m", "property": "infrared spectrum", "method": {"name": "r²SCAN, from the harmonic vibrations at Γ and the Born charges", "program": "dft", "known_error": "In our tests of r²SCAN on 200 measured infrared and Raman lines of 41 crystals, half of the frequencies were within 1.6% and nine in ten within 7%, soft ones worst, but no intensity was compared with a measurement."}, "notes": ["By symmetry, the optical modes are 17Ag + 13Bg, seen in Raman spectra alone; and 10Au + 17Bu, seen in infrared spectra alone.", "Only a few kinds of bond are examined in naming a mode's motion, so it may also stretch others.", "The lines are at their harmonic, transverse frequencies, and a negative one is imaginary. Stability away from Γ wasn't calculated. Intensities are areas, averaged over directions and for a mole of the formula as it's written. A relative one has the largest as 100, and is null where symmetry forbids the line. Brackets give the direction of the field that is absorbed. Only the main shares of the kinetic energy are given.", "The values leave out spin–orbit coupling.", "The remaining notes are on the crystal's structure and ground state.", "In a wide-gap oxide of Ti, V, Nb, Ta, Mo or W, the gap in r²SCAN is typically 0 to 15% below the measured edge of absorption, by our tests."], "caution": "Some of these results are doubtful; see the notes after them.", "structure": {"cell": {"a": 7.768, "b": 7.857, "c": 7.874, "beta": 90.13}, "sites": [["Na", "4g", 0, 0.248, 0], ["La", "4h", 0, 0.2469, 0.5], ["Mg", "4i", 0.252, 0, 0.7547], ["W", "4i", 0.2486, 0, 0.2331], ["O", "4i", 0.0101, 0, 0.2062], ["O", "4i", 0.1969, 0, 0.4941], ["O", "4i", 0.3027, 0, 0.009], ["O", "4i", 0.4902, 0, 0.3083], ["O", "8j", 0.2517, 0.2406, 0.2671]], "relaxed_in": "r²SCAN", "starting_structure": "a measured one from the Crystallography Open Database"}, "values": {"infrared_active_lines": 27, "strongest_line_cm-1": null, "as_calculated_for_the_unstable_structure": {"strongest_line_cm-1": 323, "its_intensity_km_per_mol": 1276, "total_intensity_km_per_mol": 9252, "highest_polar_longitudinal_frequency_cm-1": 907, "lines": [{"frequency_cm-1": -53, "symmetry": "Bg", "relative_intensity": null, "raman_active": true, "kinetic_energy": "O 93%", "motion": "turns WO₆ groups"}, {"frequency_cm-1": -50, "symmetry": "Bg", "relative_intensity": null, "raman_active": true, "kinetic_energy": "O 90%", "motion": "turns WO₆ groups"}, {"frequency_cm-1": 28, "symmetry": "Au (∥ b)", "relative_intensity": 3, "raman_active": false, "kinetic_energy": "O 84%", "motion": "turns WO₆ groups"}, {"frequency_cm-1": 96, "symmetry": "Ag", "relative_intensity": null, "raman_active": true, "kinetic_energy": "W 55%, La 27%"}, {"frequency_cm-1": 97, "symmetry": "Bg", "relative_intensity": null, "raman_active": true, "kinetic_energy": "La 61%, W 19%"}, {"frequency_cm-1": 100, "symmetry": "Bg", "relative_intensity": null, "raman_active": true, "kinetic_energy": "La 47%, Na 27%, W 24%"}, {"frequency_cm-1": 109, "symmetry": "Bu (⊥ b)", "relative_intensity": 5, "raman_active": false, "kinetic_energy": "Na 86%"}, {"frequency_cm-1": 121, "symmetry": "Bu (⊥ b)", "relative_intensity": 24, "raman_active": false, "kinetic_energy": "Na 68%"}, {"frequency_cm-1": 130, "symmetry": "Bu (⊥ b)", "relative_intensity": 29, "raman_active": false, "kinetic_energy": "La 48%, Na 18%, W 18%"}, {"frequency_cm-1": 131, "symmetry": "Ag", "relative_intensity": null, "raman_active": true, "kinetic_energy": "W 59%, O 20%, La 15%", "motion": "shifts WO₆ groups"}, {"frequency_cm-1": 134, "symmetry": "Bg", "relative_intensity": null, "raman_active": true, "kinetic_energy": "Na 67%, La 24%"}, {"frequency_cm-1": 139, "symmetry": "Bg", "relative_intensity": null, "raman_active": true, "kinetic_energy": "Na 73%"}, {"frequency_cm-1": 140, "symmetry": "Au (∥ b)", "relative_intensity": 2, "raman_active": false, "kinetic_energy": "La 43%, Na 31%, O 19%"}, {"frequency_cm-1": 141, "symmetry": "Ag", "relative_intensity": null, "raman_active": true, "kinetic_energy": "La 39%, W 37%, O 18%"}, {"frequency_cm-1": 147, "symmetry": "Bg", "relative_intensity": null, "raman_active": true, "kinetic_energy": "La 47%, W 23%, O 17%"}, {"frequency_cm-1": 157, "symmetry": "Au (∥ b)", "relative_intensity": 23, "raman_active": false, "kinetic_energy": "Na 61%"}, {"frequency_cm-1": 158, "symmetry": "Ag", "relative_intensity": null, "raman_active": true, "kinetic_energy": "Na 84%"}, {"frequency_cm-1": 160, "symmetry": "Bu (⊥ b)", "relative_intensity": 0, "raman_active": false, "kinetic_energy": "La 54%, W 23%"}, {"frequency_cm-1": 209, "symmetry": "Ag", "relative_intensity": null, "raman_active": true, "kinetic_energy": "O 89%", "motion": "turns WO₆ groups"}, {"frequency_cm-1": 233, "symmetry": "Bu (⊥ b)", "relative_intensity": 6, "raman_active": false, "kinetic_energy": "O 89%"}, {"frequency_cm-1": 233, "symmetry": "Au (∥ b)", "relative_intensity": 1, "raman_active": false, "kinetic_energy": "O 95%", "motion": "turns WO₆ groups"}, {"frequency_cm-1": 256, "symmetry": "Bu (⊥ b)", "relative_intensity": 27, "raman_active": false, "kinetic_energy": "O 87%", "motion": "bends WO₆ groups"}, {"frequency_cm-1": 260, "symmetry": "Bg", "relative_intensity": null, "raman_active": true, "kinetic_energy": "O 87%", "motion": "bends WO₆ groups"}, {"frequency_cm-1": 266, "symmetry": "Ag", "relative_intensity": null, "raman_active": true, "kinetic_energy": "O 80%", "motion": "bends WO₆ groups"}, {"frequency_cm-1": 273, "symmetry": "Bu (⊥ b)", "relative_intensity": 5, "raman_active": false, "kinetic_energy": "O 93%", "motion": "bends WO₆ groups"}, {"frequency_cm-1": 284, "symmetry": "Ag", "relative_intensity": null, "raman_active": true, "kinetic_energy": "O 81%", "motion": "bends WO₆ groups"}, {"frequency_cm-1": 291, "symmetry": "Au (∥ b)", "relative_intensity": 24, "raman_active": false, "kinetic_energy": "O 96%", "motion": "bends WO₆ groups"}, {"frequency_cm-1": 294, "symmetry": "Bu (⊥ b)", "relative_intensity": 76, "raman_active": false, "kinetic_energy": "O 76%, W 16%", "motion": "bends WO₆ groups"}, {"frequency_cm-1": 313, "symmetry": "Bu (⊥ b)", "relative_intensity": 63, "raman_active": false, "kinetic_energy": "O 64%, W 17%, Mg 16%", "motion": "bends WO₆ groups"}, {"frequency_cm-1": 318, "symmetry": "Ag", "relative_intensity": null, "raman_active": true, "kinetic_energy": "Mg 66%, O 30%", "motion": "stretches Mg–O"}, {"frequency_cm-1": 323, "symmetry": "Au (∥ b)", "relative_intensity": 100, "raman_active": false, "kinetic_energy": "O 78%, W 21%", "motion": "bends WO₆ groups"}, {"frequency_cm-1": 327, "symmetry": "Bg", "relative_intensity": null, "raman_active": true, "kinetic_energy": "O 57%, Mg 39%"}, {"frequency_cm-1": 334, "symmetry": "Ag", "relative_intensity": null, "raman_active": true, "kinetic_energy": "O 60%, Mg 39%"}, {"frequency_cm-1": 352, "symmetry": "Bu (⊥ b)", "relative_intensity": 33, "raman_active": false, "kinetic_energy": "Mg 80%, O 16%", "motion": "stretches Mg–O"}, {"frequency_cm-1": 364, "symmetry": "Bu (⊥ b)", "relative_intensity": 27, "raman_active": false, "kinetic_energy": "Mg 74%, O 15%", "motion": "stretches Mg–O"}, {"frequency_cm-1": 368, "symmetry": "Au (∥ b)", "relative_intensity": 21, "raman_active": false, "kinetic_energy": "Mg 88%", "motion": "stretches Mg–O"}, {"frequency_cm-1": 393, "symmetry": "Au (∥ b)", "relative_intensity": 13, "raman_active": false, "kinetic_energy": "O 95%", "motion": "bends WO₆ groups"}, {"frequency_cm-1": 405, "symmetry": "Bg", "relative_intensity": null, "raman_active": true, "kinetic_energy": "Mg 43%, O 40%"}, {"frequency_cm-1": 409, "symmetry": "Bu (⊥ b)", "relative_intensity": 7, "raman_active": false, "kinetic_energy": "O 84%", "motion": "bends WO₆ groups"}, {"frequency_cm-1": 415, "symmetry": "Ag", "relative_intensity": null, "raman_active": true, "kinetic_energy": "O 52%, Mg 34%", "motion": "bends WO₆ groups"}, {"frequency_cm-1": 439, "symmetry": "Ag", "relative_intensity": null, "raman_active": true, "kinetic_energy": "O 93%", "motion": "bends WO₆ groups"}, {"frequency_cm-1": 456, "symmetry": "Bg", "relative_intensity": null, "raman_active": true, "kinetic_energy": "O 95%", "motion": "bends WO₆ groups"}, {"frequency_cm-1": 459, "symmetry": "Bg", "relative_intensity": null, "raman_active": true, "kinetic_energy": "O 98%", "motion": "bends WO₆ groups"}, {"frequency_cm-1": 475, "symmetry": "Ag", "relative_intensity": null, "raman_active": true, "kinetic_energy": "O 82%", "motion": "bends WO₆ groups"}, {"frequency_cm-1": 495, "symmetry": "Ag", "relative_intensity": null, "raman_active": true, "kinetic_energy": "O 98%", "motion": "stretches W–O antisymmetrically"}, {"frequency_cm-1": 500, "symmetry": "Au (∥ b)", "relative_intensity": 0, "raman_active": false, "kinetic_energy": "O 100%", "motion": "bends WO₆ groups"}, {"frequency_cm-1": 560, "symmetry": "Bu (⊥ b)", "relative_intensity": 26, "raman_active": false, "kinetic_energy": "O 99%", "motion": "stretches W–O antisymmetrically"}, {"frequency_cm-1": 578, "symmetry": "Ag", "relative_intensity": null, "raman_active": true, "kinetic_energy": "O 99%", "motion": "stretches W–O antisymmetrically"}, {"frequency_cm-1": 581, "symmetry": "Bu (⊥ b)", "relative_intensity": 21, "raman_active": false, "kinetic_energy": "O 99%", "motion": "stretches W–O antisymmetrically"}, {"frequency_cm-1": 654, "symmetry": "Bg", "relative_intensity": null, "raman_active": true, "kinetic_energy": "O 95%", "motion": "stretches W–O antisymmetrically"}, {"frequency_cm-1": 661, "symmetry": "Au (∥ b)", "relative_intensity": 76, "raman_active": false, "kinetic_energy": "O 96%", "motion": "stretches W–O antisymmetrically"}, {"frequency_cm-1": 671, "symmetry": "Bu (⊥ b)", "relative_intensity": 54, "raman_active": false, "kinetic_energy": "O 97%", "motion": "stretches W–O antisymmetrically"}, {"frequency_cm-1": 679, "symmetry": "Ag", "relative_intensity": null, "raman_active": true, "kinetic_energy": "O 95%", "motion": "stretches W–O antisymmetrically"}, {"frequency_cm-1": 766, "symmetry": "Ag", "relative_intensity": null, "raman_active": true, "kinetic_energy": "O 93%", "motion": "stretches W–O antisymmetrically"}, {"frequency_cm-1": 809, "symmetry": "Bu (⊥ b)", "relative_intensity": 37, "raman_active": false, "kinetic_energy": "O 96%", "motion": "stretches W–O antisymmetrically"}, {"frequency_cm-1": 867, "symmetry": "Bu (⊥ b)", "relative_intensity": 21, "raman_active": false, "kinetic_energy": "O 99%", "motion": "stretches W–O"}, {"frequency_cm-1": 879, "symmetry": "Ag", "relative_intensity": null, "raman_active": true, "kinetic_energy": "O 99%", "motion": "stretches W–O"}]}}, "ground_state": {"method": "r²SCAN", "program": "dft", "energy_above_hull_meV_per_atom": 0, "magnetic_order": "none"}, "notes_on_the_results": {"notes": ["No line or strength counts as a value, since the structure is unstable.", "The Born charges, as means over directions and each element's atoms, are 1.19 for Na, 4.07 for La, 2.70 for Mg, 6.26 for W and −2.37 for O. A line's dipole needn't follow from the mean Born charges, since their principal values run from 3.24 to 4.77 for La and from −4.07 to −1.19 for O.", "An imaginary frequency means that in r²SCAN the crystal would distort along that vibration. Moving the atoms along the vibration at 53i cm⁻¹ would lower the space group to P-1.", "The polar mode at 28 cm⁻¹ is so soft that a small error in the forces would move it far."]}, "run_times": {"this_property": ["r²SCAN DFPT Γ-point phonons, permittivity and Born charges with their ground state (20 atoms, 32 k-points, further k-points of its own for the field's response): 2.0 min on 4 vCPUs (Intel Xeon Platinum 8488C)."]}}